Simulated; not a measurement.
{"formula": "CdS", "space_group": "P6_3mc", "property": "the optical frequencies, with the atoms that move in each", "method": {"name": "lattice dynamics at Γ, starting from the crystal as relaxed in LAK", "program": "VASP 6.6.1", "run_in": "LAK", "as_run": ["VASP calculated the vibrations at Γ from displacements in LAK, for the relaxed crystal."], "in_general": "The harmonic frequencies at the zone centre of the primitive cell are calculated in the ground state's own method and magnetic order, for a metal or an insulator. They leave out the longitudinal shift, anharmonicity and the rest of the zone, so they can't show that a crystal is stable. Against 15 or more crystals' measurements, r²SCAN's and HSE06's highest frequency was typically 2 or 3% off, more if soft. Our DFT code gives the force constants, or VASP the forces on displaced atoms, from which our own scripts take them. The scripts impose the crystal's symmetry and the acoustic sum rule, and find the modes."}, "notes": ["VASP calculated the vibrations at Γ from displacements in LAK, for the relaxed crystal."], "values": {"lowest_optical_vibration_at_Γ_in_cm⁻¹": 46, "highest_vibration_at_Γ_without_the_longitudinal_shift_in_cm⁻¹": 294}, "structure": {"cell": {"a": 4.224, "c": 6.859}, "sites": [["Cd", "2b", "1/3", "2/3", 0], ["S", "2b", "1/3", "2/3", 0.3772]], "relaxed_in": "LAK", "starting_structure": "a measured one from the Crystallography Open Database"}, "notes_on_the_results": {"notes": ["Optical vibrations at Γ in cm⁻¹, each with the element that has the largest share of its kinetic energy: 46 (×2, 84% Cd), 135 (98% Cd), 222 (78% S), 229 (×2, 78% S), 241 (×2, 84% S), 294 (98% S). In a polar crystal these are the transverse frequencies.", "Each element's frequency in cm⁻¹, if one of its atoms moved in every primitive cell, all in step, with the other atoms held, as a root mean square over sites and directions: Cd 113 and S 224. The root mean square of all the frequencies at Γ, with the three acoustic ones as zero, is 178 cm⁻¹."]}, "run_times": {"this_calculation": ["VASP, LAK forces in one displaced cell for Γ phonons, 4 runs (4 atoms, 196 k-points): 47 s to 2.6 min each on 16 vCPUs (AMD EPYC), summing to 5.4 min."]}}